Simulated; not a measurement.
{"material": "V₃Rh on 3C-SiC(001)", "family": "contacts to silicon carbide", "design": {"semiconductor": "3C-SiC", "face": "(001)", "contact": "V3Rh"}, "name": "V₃Rh on 3C-SiC(001)", "semiconductor": "3C-SiC", "semiconductor_face": "(001)", "contact": "V3Rh", "contact_structure": "relaxed from COD 1538188", "contact_space_group": "Pm-3n", "spin": "none, so any magnetic order is left out", "terminating_element": null, "segregated_element": null, "method": "Periodic cells of alternating semiconductor and contact, each with two interfaces and its own orientation of the contact, which takes the strain. The learned potential PET-MAD chose each cell's endings and arrangement. Our DFT code then relaxed all but the semiconductor's middle in r²SCAN (PAW, 480 eV). A barrier joins r²SCAN's Fermi level to the bulk's HSE06 band edges through the electrostatic potential in that middle, with spin–orbit coupling in the valence edge. It and the interface energy are means of the cell's two interfaces. The interface energy is against the bulk semiconductor and the strained contact, whose strain energy is the learned potential's, at the chemical potentials given, which are in the middle of any range that is left free, and against the pure element for any added atoms. That with no reservoir has each cell at the potentials that favour it least, of those that the two crystals allow. A relaxation has settled once its forces are under 0.12 eV/Å and the next step promises under 0.03 eV, or once they are under 0.35 eV/Å and two steps have gained under 0.03 eV.", "check_against_measurements": {"summary": "This method failed its comparison with measurements on such contacts. Against 8 published barriers of cleanly laid or reacted contacts on bare 6H-SiC, it was 0.39 eV off (root mean square), and 0.18 eV too high on average. Seven more, on oxygen-covered 3C-SiC, were 0.71 eV too low. Over all 15, the difference between two contacts was 0.51 eV off, which is worse than the 0.41 eV of predicting none, and had the right sign in only 12 of 23 pairs that differ by 0.2 eV or more. Most compounds, and interface energies, are unchecked. The calculated gaps are 0.11 to 0.14 eV under the measured ones in Hara's thesis (Kyoto University). So these values are this method's, and aren't known to be a real contact's.", "properties": {}}, "notes": ["with one cell, the barrier is that of the arrangement found, and another search could give a different one", "every interface is clean and at 0 K; the search lets the outer 3 to 4 Å of each crystal mix, which for a reactive metal can take up most or all of the contact, as that may be only 11 Å thick", "the search is short and can miss the lowest arrangement, and the barriers have no image lowering or band bending", "the k-mesh is shifted to leave out the zone's centre, so states at a band's very edge aren't sampled; a negative barrier means that the Fermi level lies in the band, and its size is rough", "VASP supplied the band edges' small steps from the k-mesh to the true extrema, and the spin–orbit shift"], "electron_barrier_eV": 0.48, "hole_barrier_eV": 1.74, "hse06_band_gap_eV": 2.22, "interface_energy_J_per_m2": 1.87, "interface_energy_with_no_reservoir_J_per_m2": 2.09, "values_are": "means over the cells", "cells_without_a_result": 0, "barrier_standard_error_eV": 0.27, "barrier_standard_error_is": "from the 0.27 eV by which such a contact's cells usually scatter", "chemical_potentials_against_the_elements_eV": {"Si": -0.36, "C": -0.36, "V": -0.24, "Rh": -0.73}, "cells": [{"contact_face": "(100)", "contact_strains_percent": [2.5, 2.5], "area_angstrom2": 47.4, "formula": "C47Rh12Si50V35", "electron_barrier_eV": 0.48, "hole_barrier_eV": 1.74, "interface_energy_J_per_m2": 1.87, "rough_electron_barriers_at_the_semiconductors_upper_and_lower_faces_from_the_field_in_its_middle_eV": [0.28, 0.68], "k_mesh": [4, 4, 1], "largest_force_eV_per_angstrom": 0.045, "relaxation_settled": true, "thickest_mixed_layer_angstrom": 0.3, "contact_atoms": 47, "contact_atoms_over_3.6_angstrom_from_the_semiconductors": 30, "structure_from_the_learned_potential": {"lattice_angstrom": [[3.079, 6.157, 0.0], [-6.157, 3.079, 0.0], [3.223, 1.409, 35.32]], "species": ["Rh", "V", "Rh", "V", "V", "V", "V", "V", "V", "V", "V", "V", "Rh", "Rh", "C", "Si", "Si", "Si", "Si", "Si", "C", "C", "C", "C", "C", "Si", "Si", "Si", "Si", "Si", "C", "C", "C", "C", "C", "Si", "Si", "Si", "Si", "Si", "C", "C", "C", "C", "C", "Si", "Si", "Si", "Si", "Si", "C", "C", "C", "C", "C", "Si", "Si", "Si", "Si", "Si", "C", "C", "C", "C", "C", "Si", "Si", "Si", "Si", "Si", "C", "C", "C", "C", "C", "Si", "Si", "Si", "Si", "Si", "C", "C", "C", "C", "C", "Si", "Si", "Si", "Si", "Si", "C", "C", "C", "C", "C", "Si", "Si", "Si", "Si", "Si", "C", "C", "C", "C", "C", "Si", "Si", "Si", "Si", "Si", "V", "C", "Rh", "V", "V", "V", "V", "Rh", "V", "V", "V", "Rh", "V", "V", "V", "Rh", "V", "V", "Rh", "Rh", "V", "V", "V", "V", "V", "V", "V", "V", "V", "V", "Rh", "Rh", "V", "V"], "cartesian_positions_angstrom": [[-2.973, 6.146, -14.682], [-0.226, 5.757, -14.682], [-1.426, 1.55, -14.661], [-1.051, 8.072, -14.655], [-4.909, 4.229, -14.608], [0.527, 3.478, -14.612], [-2.235, 3.814, -13.333], [2.417, 5.399, -13.234], [-1.734, 6.486, -12.54], [-0.249, 1.933, -12.416], [0.484, 7.316, -12.406], [-4.03, 5.795, -12.367], [-4.439, 3.138, -12.289], [0.056, 4.602, -12.264], [-3.001, 7.619, -11.47], [-1.468, 4.623, -10.454], [1.565, 4.665, -10.428], [-1.451, 7.696, -10.332], [-4.972, 4.589, -10.318], [-1.403, 1.554, -10.267], [1.542, 3.1, -9.298], [-1.522, 6.134, -9.27], [-1.563, 3.14, -9.259], [-4.63, 3.07, -9.234], [1.554, 6.137, -9.229], [-3.08, 6.15, -8.2], [-0.001, 3.11, -8.181], [-3.085, 3.107, -8.171], [0.007, 6.147, -8.168], [-3.083, 9.216, -8.14], [-3.077, 1.548, -7.096], [-0.001, 1.552, -7.093], [-3.084, 4.631, -7.082], [-3.077, 7.676, -7.076], [0.003, 4.624, -7.068], [-1.54, 1.545, -5.996], [-1.534, 7.694, -5.992], [-4.621, 4.626, -5.992], [-1.542, 4.622, -5.987], [1.542, 4.614, -5.983], [-4.619, 3.081, -4.905], [1.538, 3.078, -4.894], [1.541, 6.16, -4.903], [-1.541, 3.081, -4.901], [-1.538, 6.16, -4.898], [0.0, 6.157, -3.81], [-3.079, 3.079, -3.81], [-3.079, 6.157, -3.81], [0.0, 0.0, -3.81], [0.0, 3.079, -3.81], [-3.079, 1.539, -2.721], [-3.079, 4.618, -2.721], [-3.079, 7.696, -2.721], [0.0, 1.539, -2.721], [0.0, 4.618, -2.721], [1.539, 4.618, -1.633], [-1.539, 1.539, -1.633], [-1.539, 4.618, -1.633], [-1.539, 7.696, -1.633], [-4.618, 4.618, -1.633], [1.539, 6.157, -0.544], [-1.539, 3.079, -0.544], [-1.539, 6.157, -0.544], [-4.618, 3.079, -0.544], [1.539, 3.079, -0.544], [-3.079, 6.157, 0.544], [0.0, 0.0, 0.544], [0.0, 3.079, 0.544], [0.0, 6.157, 0.544], [-3.079, 3.079, 0.544], [-3.079, 7.696, 1.633], [0.0, 1.539, 1.633], [0.0, 4.618, 1.633], [-3.079, 1.539, 1.633], [-3.079, 4.618, 1.633], [-1.539, 4.618, 2.721], [-1.539, 7.696, 2.721], [-4.618, 4.618, 2.721], [1.539, 4.618, 2.721], [-1.539, 1.539, 2.721], [-1.539, 6.157, 3.81], [-4.618, 3.079, 3.81], [1.539, 3.079, 3.81], [1.539, 6.157, 3.81], [-1.539, 3.079, 3.81], [0.0, 3.069, 4.901], [-0.001, 6.148, 4.895], [-3.077, 3.08, 4.895], [-3.076, 6.157, 4.896], [-0.001, 0.005, 4.898], [-0.0, 7.689, 5.974], [-3.096, 7.704, 5.985], [-3.067, 4.623, 5.996], [-0.003, 4.603, 5.996], [0.012, 1.536, 6.014], [-1.548, 7.722, 7.042], [1.525, 4.599, 7.075], [-1.553, 1.531, 7.077], [-4.584, 4.627, 7.097], [-1.531, 4.593, 7.098], [-1.581, 6.187, 8.097], [-4.549, 3.078, 8.162], [1.511, 6.12, 8.168], [-1.548, 3.042, 8.177], [1.557, 3.1, 8.244], [-0.12, 6.427, 9.183], [0.065, 0.188, 9.184], [-0.017, 2.718, 9.281], [-3.013, 6.165, 9.331], [-3.045, 3.017, 9.366], [1.354, 4.877, 10.142], [-2.854, 4.572, 10.433], [0.245, 7.535, 11.168], [-2.521, 7.944, 11.331], [-0.218, 1.094, 11.42], [-0.881, 3.446, 11.463], [-1.549, 5.708, 11.479], [-4.362, 5.847, 11.477], [-3.559, 3.562, 12.277], [1.07, 5.245, 12.498], [-1.676, 1.78, 13.649], [-5.881, 2.94, 13.668], [-3.19, 6.412, 13.671], [-0.88, 7.187, 13.672], [0.635, 2.547, 13.71], [-1.297, 4.484, 13.73], [-3.585, 3.7, 14.8], [1.026, 5.252, 14.827], [0.262, 7.565, 15.997], [-4.348, 6.023, 16.016], [-0.892, 3.321, 16.027], [-2.434, 7.943, 16.006], [-1.664, 5.651, 16.026], [-0.128, 1.015, 16.008], [-3.59, 3.716, 17.176], [1.032, 5.255, 17.217], [-1.655, 1.796, 18.334], [-3.187, 6.406, 18.354], [0.65, 2.556, 18.337], [-0.901, 7.179, 18.34], [-1.277, 4.487, 18.36], [-2.811, 9.092, 18.344], [-3.577, 3.715, 19.567], [1.026, 5.258, 19.567]]}, "structure_relaxed_in_r2scan": {"lattice_angstrom": [[3.079, 6.157, 0.0], [-6.157, 3.079, 0.0], [3.196, 1.369, 35.287]], "species": ["Rh", "V", "Rh", "V", "V", "V", "V", "V", "V", "V", "V", "V", "Rh", "Rh", "C", "Si", "Si", "Si", "Si", "Si", "C", "C", "C", "C", "C", "Si", "Si", "Si", "Si", "Si", "C", "C", "C", "C", "C", "Si", "Si", "Si", "Si", "Si", "C", "C", "C", "C", "C", "Si", "Si", "Si", "Si", "Si", "C", "C", "C", "C", "C", "Si", "Si", "Si", "Si", "Si", "C", "C", "C", "C", "C", "Si", "Si", "Si", "Si", "Si", "C", "C", "C", "C", "C", "Si", "Si", "Si", "Si", "Si", "C", "C", "C", "C", "C", "Si", "Si", "Si", "Si", "Si", "C", "C", "C", "C", "C", "Si", "Si", "Si", "Si", "Si", "C", "C", "C", "C", "C", "Si", "Si", "Si", "Si", "Si", "V", "C", "Rh", "V", "V", "V", "V", "Rh", "V", "V", "V", "Rh", "V", "V", "V", "Rh", "V", "V", "Rh", "Rh", "V", "V", "V", "V", "V", "V", "V", "V", "V", "V", "Rh", "Rh", "V", "V"], "cartesian_positions_angstrom": [[-2.932, 6.187, -14.665], [-0.223, 5.813, -14.659], [-1.402, 1.594, -14.622], [-1.041, 8.093, -14.649], [-4.895, 4.297, -14.604], [0.552, 3.5, -14.63], [-2.249, 3.829, -13.314], [2.437, 5.455, -13.206], [-1.702, 6.49, -12.487], [-0.236, 2.0, -12.359], [0.465, 7.358, -12.395], [-4.011, 5.798, -12.384], [-4.497, 3.141, -12.356], [0.059, 4.602, -12.276], [-3.005, 7.589, -11.456], [-1.485, 4.606, -10.463], [1.57, 4.657, -10.417], [-1.417, 7.701, -10.322], [-4.911, 4.617, -10.318], [-1.435, 1.54, -10.26], [1.542, 3.108, -9.265], [-1.525, 6.131, -9.271], [-1.559, 3.13, -9.253], [-4.628, 3.08, -9.232], [1.562, 6.13, -9.22], [-3.073, 6.148, -8.185], [-0.003, 3.108, -8.17], [-3.082, 3.107, -8.164], [0.008, 6.142, -8.169], [-3.077, 9.21, -8.136], [-3.077, 1.544, -7.093], [-0.001, 1.547, -7.087], [-3.082, 4.628, -7.069], [-3.071, 7.677, -7.064], [0.003, 4.623, -7.062], [-1.54, 1.542, -5.996], [-1.532, 7.693, -5.989], [-4.62, 4.624, -5.989], [-1.54, 4.621, -5.984], [1.543, 4.614, -5.982], [-4.619, 3.08, -4.901], [1.538, 3.079, -4.892], [1.541, 6.16, -4.9], [-1.541, 3.079, -4.898], [-1.537, 6.158, -4.894], [0.0, 6.157, -3.81], [-3.079, 3.079, -3.81], [-3.079, 6.157, -3.81], [0.0, 0.0, -3.81], [0.0, 3.079, -3.81], [-3.079, 1.539, -2.721], [-3.079, 4.618, -2.721], [-3.079, 7.696, -2.721], [0.0, 1.539, -2.721], [0.0, 4.618, -2.721], [1.539, 4.618, -1.633], [-1.539, 1.539, -1.633], [-1.539, 4.618, -1.633], [-1.539, 7.696, -1.633], [-4.618, 4.618, -1.633], [1.539, 6.157, -0.544], [-1.539, 3.079, -0.544], [-1.539, 6.157, -0.544], [-4.618, 3.079, -0.544], [1.539, 3.079, -0.544], [-3.079, 6.157, 0.544], [0.0, 0.0, 0.544], [0.0, 3.079, 0.544], [0.0, 6.157, 0.544], [-3.079, 3.079, 0.544], [-3.079, 7.696, 1.633], [0.0, 1.539, 1.633], [0.0, 4.618, 1.633], [-3.079, 1.539, 1.633], [-3.079, 4.618, 1.633], [-1.539, 4.618, 2.721], [-1.539, 7.696, 2.721], [-4.618, 4.618, 2.721], [1.539, 4.618, 2.721], [-1.539, 1.539, 2.721], [-1.539, 6.157, 3.81], [-4.618, 3.079, 3.81], [1.539, 3.079, 3.81], [1.539, 6.157, 3.81], [-1.539, 3.079, 3.81], [0.0, 3.074, 4.902], [-0.001, 6.152, 4.895], [-3.077, 3.081, 4.895], [-3.076, 6.16, 4.895], [-0.002, 0.01, 4.897], [-0.003, 7.69, 5.973], [-3.093, 7.709, 5.979], [-3.07, 4.626, 5.986], [-0.001, 4.609, 5.993], [0.009, 1.54, 6.013], [-1.552, 7.723, 7.041], [1.53, 4.61, 7.072], [-1.558, 1.54, 7.08], [-4.582, 4.629, 7.092], [-1.534, 4.603, 7.085], [-1.584, 6.189, 8.091], [-4.555, 3.084, 8.154], [1.511, 6.133, 8.178], [-1.555, 3.058, 8.16], [1.55, 3.098, 8.233], [-0.139, 6.404, 9.206], [0.074, 0.203, 9.193], [-0.042, 2.753, 9.28], [-3.006, 6.159, 9.33], [-3.048, 3.021, 9.36], [1.388, 4.874, 10.08], [-2.857, 4.571, 10.428], [0.26, 7.542, 11.182], [-2.538, 7.917, 11.315], [-0.208, 1.136, 11.418], [-0.871, 3.455, 11.467], [-1.565, 5.706, 11.453], [-4.379, 5.865, 11.504], [-3.612, 3.6, 12.222], [1.063, 5.219, 12.47], [-1.683, 1.808, 13.645], [-5.917, 2.95, 13.638], [-3.214, 6.418, 13.669], [-0.932, 7.208, 13.632], [0.597, 2.543, 13.707], [-1.304, 4.511, 13.711], [-3.586, 3.694, 14.768], [1.014, 5.259, 14.827], [0.247, 7.573, 15.99], [-4.372, 6.016, 16.013], [-0.916, 3.319, 16.003], [-2.442, 7.941, 15.976], [-1.695, 5.663, 16.0], [-0.138, 1.033, 15.996], [-3.61, 3.725, 17.152], [1.02, 5.248, 17.19], [-1.668, 1.801, 18.32], [-3.196, 6.401, 18.342], [0.628, 2.564, 18.343], [-0.924, 7.177, 18.32], [-1.29, 4.488, 18.321], [-2.826, 9.094, 18.321], [-3.594, 3.721, 19.538], [0.998, 5.243, 19.523]]}}], "notes_on_the_results": {"notes": ["the search could add or remove atoms at the chemical potentials given, as if from a reservoir, and the interface energy includes what that gained; had the two crystals been their only source, with pure elements left over, the same cells would give 2.09 J/m², or less if those elements reacted in turn"]}, "run_times": ["structure search with the learned potential PET-MAD (144 atoms): 1,209 s on 16 vCPUs (AMD EPYC).", "r²SCAN relaxation in our DFT code (144 atoms): 176 s on 16 vCPUs (AMD EPYC).", "r²SCAN single point in our DFT code (144 atoms): 628 s on 16 vCPUs (AMD EPYC)."]}